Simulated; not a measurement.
{"formula": "La2SeS2", "space_group": "Immm", "property": "effective masses", "method": {"name": "r²SCAN+rVV10 without spin–orbit coupling or phonons, as the bare bands' conductivity masses, averaged over each edge's carriers at 300 K", "program": "The DFT code and BoltzTraP2 26.3.1", "known_error": "In our tests against HSE06 with spin–orbit coupling, r²SCAN's mean masses were 8% off for the electrons of 12 semiconductors and 13% off for the holes of nine, which were mostly too light."}, "notes": ["A carrier's mass is the harmonic mean over directions.", "The distance to the next band is the least at one k-point, among the states within 0.1 eV of the edge.", "Coordinates of k are in the reciprocal axes of the conventional cell.", "The remaining notes are on the crystal's structure and ground state.", "The gap in r²SCAN+rVV10 is typically 20 to 30% too narrow, by our tests."], "caution": "The crystal's structure or ground state is in some doubt; see the notes after the results.", "values": {"electron_mass_mₑ": 0.78, "electron_masses_by_direction_mₑ": {"along a": 0.45, "along c": 0.86, "along b": 2.2}, "electron_density_of_states_mass_mₑ": 0.88, "effective_density_of_conduction_states_at_300_K_per_cm3": 2.1e+19, "conduction_bottom_at": "zone-boundary point k = (0, 0, 1)", "distance_to_the_next_conduction_band_eV": 0.86, "hole_mass_mₑ": 0.83, "hole_masses_by_direction_mₑ": {"along b": 0.33, "along a": 2.8, "along c": 3.7}, "hole_density_of_states_mass_mₑ": 1.8, "effective_density_of_valence_states_at_300_K_per_cm3": 6e+19, "valence_top_at": "Γ", "distance_to_the_next_valence_band_eV": 0.12}, "structure": {"cell": {"a": 4.32, "b": 5.553, "c": 13.744}, "sites": [["La", "4i", 0, 0, 0.1563], ["Se", "2b", 0, 0.5, 0.5], ["S", "4j", 0.5, 0, 0.2936]], "relaxed_in": "r²SCAN+rVV10", "starting_structure": "a calculated one from the Alexandria database"}, "ground_state": {"method": "r²SCAN+rVV10", "program": "dft", "energy_above_hull_meV_per_atom": 111, "magnetic_order": "none"}, "notes_on_the_results": {"notes": ["The remaining notes are on the crystal's structure and ground state.", "The crystal lies 111 meV per atom above another structure of this formula, one from our own calculations in space group Pnma."]}, "run_times": {"this_property": ["r²SCAN+rVV10 single point with band energies, 2 runs (5 atoms, 64 k-points): 7 s (bands at 65 k-points) and 8 s (bands at 96 k-points) on 4 vCPUs (AMD EPYC).", "r²SCAN+rVV10 single point with band energies, 4 runs (5 atoms, 64 k-points): from 5 s (bands at 294 k-points) to 10 s (bands at 320 k-points) on 16 vCPUs (AMD EPYC), summing to 31 s.", "BoltzTraP2, band interpolation and Boltzmann transport (5 atoms, 5 bands, 665 irreducible k-points): 29 s on 4 vCPUs (AMD EPYC).", "Together these used 11 vCPU-minutes."]}}